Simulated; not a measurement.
{"formula": "Ca2Al2O5", "space_group": "Fmmm", "property": "point defect", "of": {"defect": "interstitial H"}, "method": {"name": "DD-RSH-CAM supercell at one k-point, with the atoms held where r²SCAN left them after a search in PBEsol, and corrected for its size", "program": "VASP 6.6.1, with our DFT code for the band gap and the permittivities, and pydefect 0.10.1 for the correction", "known_error": "Hydrogen's levels were 0.13 eV from measured ones on average in eight semiconductors, though in wide gaps it came out deep where a shallow state is also seen."}, "notes": ["Charges from +1 to −1 were calculated, in a supercell of 90 atoms whose images lie 11.0 Å apart. There, at one mean-value k-point, away from Γ, VASP relaxed eleven defect structures with PBEsol, and then, with r²SCAN, the best at each charge that the defect held. A relaxation stops, often at its first step in the second functional, once it is predicted to gain under 4 meV more in the first or 8 meV in the second, and that gain is counted. One that runs out of steps may have up to 50 meV left. The size correction (after Kumagai and Oba) uses a static permittivity of 9.8 to 11.7 by axis.", "Only its likeliest places were calculated, so a lower one may have been missed. Only the nearest neighbours are listed, so longer bonds may be left out.", "In our tests on nine oxides of Zn, Cd or main-group metals, DD-RSH-CAM's gap was always wider than the measured one, by 0.7 eV on average. So this gap may be too wide, and levels may lie nearer one edge or both than is given.", "The remaining notes are on the crystal's structure and ground state.", "The crystal lies 28 meV per atom above another structure of this formula, a measured one (COD 9002389) in space group Ima2.", "The gap in r²SCAN is typically 20 to 30% too narrow, by our tests."], "values": {"host_band_gap_eV": 6.96, "stable_charges": [1, -1], "transition_levels": [{"charges": "+1/-1", "above_valence_band_eV": 4.41, "below_conduction_band_eV": 2.55}]}, "structure": {"cell": {"a": 7.439, "b": 7.616, "c": 14.447}, "sites": [["Ca", "16m", 0, 0.227, 0.1437], ["Al", "8d", 0.25, 0, 0.25], ["Al", "8g", 0.3232, 0, 0], ["O", "8f", 0.25, 0.25, 0.25], ["O", "8h", 0, 0.3356, 0], ["O", "8i", 0, 0, 0.2619], ["O", "16n", 0.2185, 0, 0.1082]], "relaxed_in": "r²SCAN", "starting_structure": "a calculated one from the Alexandria database"}, "ground_state": {"method": "r²SCAN", "program": "our DFT code", "energy_above_hull_meV_per_atom": 28, "magnetic_order": "none"}, "notes_on_the_results": {"notes": ["VASP then ran DD-RSH-CAM on three of the defect's structures and on the perfect cell, with the atoms held. Those are the states that were stable in r²SCAN or might become so, and the hybrid hasn't tested any other charge. The valence-band top is the perfect cell's highest level, moved by r²SCAN's step from its k-point to the true top, and the gap of 7.0 eV is DD-RSH-CAM's by our DFT code. DD-RSH-CAM's share of exact exchange falls from 100% at short range to 31% at long range, which is the inverse of the crystal's electronic permittivity, and is half way between at 0.3 Å.", "As the Fermi level rises through the gap, the defect's charge goes from +1 to −1. (+1/−1) lies 4.41 eV above the valence-band top and 2.55 eV below the conduction-band bottom. It takes more than one electron at once (negative U), and there the charge 0 lies 1.69 eV higher.", "Counting from the valence-band top, the study from r²SCAN's energies, in HSE06's gap of 5.2 eV, has (+1/−1) at 2.92 eV. That puts (+1/−1) 2.23 eV below HSE06's conduction-band bottom.", "At a charge of +1, it has 1 O at 1.01 Å. At a charge of −1, it has 2 Al at 1.83 Å and 2 Ca at 2.72 Å."]}, "run_times": {"this_property": ["Our DFT code, r²SCAN DFPT permittivity and Born charges with their ground state (18 atoms, 45 k-points, further k-points of its own for the field's response): 13 s on 16 vCPUs (AMD EPYC).", "Our DFT code, RPA@r²SCAN dielectric matrix at one q-point with its ground state (18 atoms, 3 k-points, 854 empty bands, 150 eV screening cutoff): 12 s on 16 vCPUs (Intel Xeon).", "Our DFT code, DD-RSH-CAM single point (18 atoms, 32 k-points): 27 s on 16 vCPUs (AMD EPYC).", "Our DFT code, r²SCAN single point (18 atoms, 45 k-points): 8 s on 4 vCPUs (AMD EPYC).", "Our DFT code, HSE06 single point (18 atoms, 32 k-points): 25 s on 16 vCPUs (AMD EPYC).", "Our DFT code, r²SCAN single point with band energies (18 atoms, 96 k-points, bands at 4 k-points): 15 s on 4 vCPUs (AMD EPYC).", "Our DFT code, r²SCAN DFPT Γ-point phonons, permittivity and Born charges with their ground state (18 atoms, 45 k-points, further k-points of its own for the field's response): 24 s on 16 vCPUs (AMD EPYC).", "pydefect, finite-size charge corrections, 13 runs: 2 to 3 s each on 4 vCPUs (AMD EPYC), summing to 32 s.", "Its runs, timed or not, include those on the perfect crystal, and the semilocal search for the defect's structures."]}}